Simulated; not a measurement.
{"formula": "BiMg2FeO6", "space_group": "R3", "property": "electric field gradients and quadrupole couplings", "method": {"name": "r²SCAN+U (U = 2.5 eV on Fe)", "program": "dft", "known_error": "In our tests on 74 crystals, none a known magnet or with a U, 83 quadrupole couplings lay typically 10% from the measured ones, but small ones can be far off, and in four salts with nearly degenerate d orbitals Fe's Mössbauer splittings were mostly 1.6 to 3 times too large."}, "notes": ["The gradients are for atoms at rest. Vzz is the tensor's principal value of largest size. A coupling is the size of eQVzz/h, for the isotope's tabulated quadrupole moment Q (Stone, IAEA, INDC(NDS)-0833, 2021, and for Bi arXiv:2503.19488). A site's number counts its element's sites in the structure's order. The gradients are calculated with harder PAW data than usual, which can change the gradients at elements other than Bi by about a tenth.", "Spin–orbit coupling is left out, which can move the gradients at and beside Bi. In our tests it moved some heavy elements' by next to nothing, and Bi's in Bi₂Se₃ by over half.", "The gradients are those of the magnetic state, whose order, uneven filling of the orbitals or slight distortion can give a site a gradient or an asymmetry that the structure's symmetry forbids. Where it makes a site's atoms differ, the largest is given. An NQR line leaves out the hyperfine field of that order, which would split it.", "The remaining notes are on the crystal's structure and ground state.", "In our tests on oxides, the gap in r²SCAN with a U missed measured ones by 0.5 eV on average, and was about as often too wide as too narrow.", "r²SCAN+U can choose the wrong magnetic order, or give one to a crystal that really has none."], "structure": {"cell": {"a": 5.235, "c": 14.054}, "sites": [["Bi", "3a", 0, 0, 0], ["Mg", "3a", 0, 0, 0.2082], ["Mg", "3a", 0, 0, 0.7088], ["Fe", "3a", 0, 0, 0.4973], ["O", "9b", 0.0091, 0.6986, 0.1042], ["O", "9b", 0.0391, 0.3707, 0.2687]], "relaxed_in": "r²SCAN+U (U = 2.5 eV on Fe)", "starting_structure": "a calculated one from the Alexandria database"}, "values": {"sites": {"Bi": {"Vzz_1e21_V_per_m2": 7.59, "asymmetry": 0.01, "Vzz_axis": "along c", "isotope": "209Bi", "quadrupole_coupling_size_MHz": 77.4, "highest_NQR_line_MHz": 12.9}, "Mg1": {"Vzz_1e21_V_per_m2": 0.81, "asymmetry": 0.0, "isotope": "25Mg", "quadrupole_coupling_size_MHz": 3.88, "highest_NQR_line_MHz": 1.16}, "Mg2": {"Vzz_1e21_V_per_m2": 0.52, "asymmetry": 0.01, "isotope": "25Mg", "quadrupole_coupling_size_MHz": 2.49, "highest_NQR_line_MHz": 0.746}, "Fe": {"Vzz_1e21_V_per_m2": 2.08, "asymmetry": 0.04}, "O1": {"Vzz_1e21_V_per_m2": 8.32, "asymmetry": 0.26, "isotope": "17O", "quadrupole_coupling_size_MHz": 5.15, "highest_NQR_line_MHz": 1.52}, "O2": {"Vzz_1e21_V_per_m2": 11.2, "asymmetry": 0.17, "isotope": "17O", "quadrupole_coupling_size_MHz": 6.93, "highest_NQR_line_MHz": 2.07}}}, "ground_state": {"method": "r²SCAN+U", "program": "dft", "energy_above_hull_meV_per_atom": 21, "magnetic_order": "antiferromagnetic"}, "notes_on_the_results": {"notes": ["By Löwdin's projections, Bi's p orbital along the axis of Vzz holds 0.59 electrons, and the two across it 0.58 each on average. These counts move charge from anions to cations, so they compare only between sites with like neighbours, and to about 0.03 electron. In our tests an imbalance of under 0.2 electron followed the gradient poorly."]}, "run_times": {"this_property": ["r²SCAN+U single point with electric field gradients (20 atoms, 216 k-points, spin-polarised, 800 eV cutoff): 88 s on 16 vCPUs (AMD EPYC).", "r²SCAN+U single point (20 atoms, 216 k-points, spin-polarised): 98 s on 16 vCPUs (AMD EPYC).", "Together these used 50 vCPU-minutes."]}}